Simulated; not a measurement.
{"formula": "Zr2TiAuN", "space_group": "P4/mmm", "property": "Mössbauer parameters", "of": {"nucleus": "197Au"}, "method": {"name": "r²SCAN", "program": "dft", "known_error": "Those of linear gold(I) were 11 to 38% too small, and those of square-planar gold(III) up to 1.9 mm/s off, most of all where the measured one is near zero. These runs use the DFT code's usual PAW data, as the ground state did."}, "notes": ["The hyperfine field rests on the calculated magnetic order, leaves out its orbital and dipolar parts, which can be as large, and isn't given as a value. It has hardly been tested at this nucleus, and may be several times off.", "Spin–orbit coupling is left out, which can move the gradients at and beside Au. In our tests it moved some heavy elements' by next to nothing, and Bi's in Bi₂Se₃ by over half.", "The gradients are those of the magnetic state, whose order, uneven filling of the orbitals or slight distortion can give a site a gradient or an asymmetry that the structure's symmetry forbids.", "The line was fitted to shifts from −1.47 to +2.45 mm/s, so one outside that range may be further off.", "The remaining notes are on the crystal's structure and ground state.", "r²SCAN can give a metal moments that are too large, or that the real one lacks, and can choose the wrong order."], "values": {"sites": {"Au": {"isomer_shift_mm_per_s": null, "quadrupole_splitting_mm_per_s": -0.94, "Vzz_1e21_V_per_m2": -8.86, "asymmetry": 0.13, "Vzz_axis": "along c", "contact_hyperfine_field_T": null}}}, "structure": {"cell": {"a": 4.478, "c": 4.094}, "sites": [["Zr", "2e", 0, 0.5, 0.5], ["Ti", "1a", 0, 0, 0], ["Au", "1c", 0.5, 0.5, 0], ["N", "1b", 0, 0, 0.5]], "relaxed_in": "r²SCAN", "starting_structure": "a calculated one from the Alexandria database"}, "ground_state": {"method": "r²SCAN", "program": "dft", "energy_above_hull_meV_per_atom": 35, "magnetic_order": "antiferromagnetic"}, "notes_on_the_results": {"notes": ["The parameters are for atoms at rest. Velocities are for the γ ray of 77.3 keV. The splitting has the sign of eQVzz, for the ground level's tabulated quadrupole moment Q of +547 mb (Stone, IAEA, INDC(NDS)-0833, 2021).", "At Au the isomer shift comes out as +4.30 mm/s.", "At Au the calculation gives a contact hyperfine field of zero.", "By Löwdin's projections in the DFT code, Au's d orbitals hold 9.50 electrons, and dxy + dx²−y² − (dxz + dyz)/2 − dz² is +0.01, with z along the axis of Vzz. These counts move charge from anions to cations, so they compare only between sites with like neighbours, and to about 0.03 electron. A positive imbalance makes Vzz more positive, but uneven p orbitals, which aren't counted, often outweigh it.", "The isomer shift is against a source in Pt, from the density at the nucleus by a straight line that is fitted to the measured shifts of 12 sites. It misses those by nearly a fifth of their range, so the shift isn't given as a value."]}, "run_times": {"this_property": ["r²SCAN single point with electric field gradients (10 atoms, 2,448 k-points, spin-polarised): 1.9 min on 16 vCPUs (Intel Xeon).", "r²SCAN single point with electric field gradients on a coarser k-mesh as a check (10 atoms, 1,100 k-points, spin-polarised): 2.5 min on 16 vCPUs (Intel Xeon).", "r²SCAN single point (10 atoms, 512 k-points, spin-polarised): 29 s on 16 vCPUs (AMD EPYC).", "Together these used 78 vCPU-minutes."]}}